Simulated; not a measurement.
{"formula": "FeRuAl2", "space_group": "I4/mmm", "property": "altermagnetism and spin splitting", "method": {"name": "r²SCAN", "program": "dft", "known_error": "Its classing of a given order agreed with a second analysis for all 137 antiferromagnets in our tests, so it is as sure as the calculated order and structure."}, "notes": ["These values belong to the calculated collinear order, which may well not be the real one, and another order would have others.", "The remaining notes are on the crystal's structure and ground state.", "r²SCAN puts the magnetic metals Cr, Fe and Co too low in energy beside many of their compounds, so one that has been made can seem unstable, most of all where that element is among its competing phases.", "r²SCAN can give a metal moments that are too large, or that the real one lacks, and can choose the wrong order."], "structure": {"cell": {"a": 4.019, "c": 6.47}, "sites": [["Fe", "2a", 0, 0, 0], ["Ru", "2b", 0, 0, 0.5], ["Al", "4d", 0, 0.5, 0.25]], "relaxed_in": "r²SCAN", "starting_structure": "a calculated one from the Alexandria database"}, "values": {"is_altermagnet": false, "largest_spin_moment_within_a_sphere_μB": 2.42}, "ground_state": {"method": "r²SCAN", "program": "dft", "energy_above_hull_meV_per_atom": 109, "magnetic_order": "antiferromagnetic"}, "notes_on_the_results": {"notes": ["In the calculated order, spins are parallel out to 4.02 Å, and opposed in all of the Fe–Fe pairs at 4.31 Å and in none at 5.68 Å. The real crystal's pattern can be another.", "It isn't an altermagnet, since a translation takes one spin's atoms to the other's, which makes the two spins' bands the same at every k-point. None of the orders that were searched is one.", "The remaining notes are on the crystal's structure and ground state.", "The crystal's relaxation began in space group Fm-3m with 4 atoms in the primitive cell, and didn't keep that symmetry."]}}